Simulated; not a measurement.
{"formula": "Cs2K3TlI6", "space_group": "C2/m", "property": "Bader charges", "method": {"name": "r²SCAN+rVV10, with Bader's analysis of the density", "program": "our DFT code", "known_error": "In our tests on over 100 crystals, our DFT code's and VASP's mean charges of an element differed by 0.01 e in the median, and by about 0.3 e at most, in perchlorates, where our DFT code's match a calculation with all the electrons."}, "notes": ["Sites are numbered by element in the order of the structure's list, and are given only where an element's atoms differ by 0.05 e or more.", "A Bader charge is not an oxidation state: in a salt it's usually smaller, and in an alloy it also counts how the atoms share the space.", "Our own script averages the atoms' charges, and gives any maximum of the density on a bond between two like atoms of a non-metal or metalloid to those atoms.", "The values leave out spin–orbit coupling.", "The remaining notes are on the crystal's structure and ground state.", "Without spin–orbit coupling, the gap in r²SCAN+rVV10 of a halide of Tl or Pb is typically about 10% too narrow.", "With spin–orbit coupling a gap in r²SCAN+rVV10 is usually too narrow, so it needn't be nearer the real one than the gap without."], "structure": {"cell": {"a": 22.336, "b": 5.072, "c": 10.295, "beta": 104.21}, "sites": [["Cs", "4i", 0.335, 0, 0.1686], ["K", "2a", 0, 0, 0], ["K", "4i", 0.3317, 0, 0.6631], ["Tl", "2c", 0, 0, 0.5], ["I", "4i", 0.1607, 0, 0.1003], ["I", "4i", 0.1655, 0, 0.5648], ["I", "4i", 0.493, 0, 0.7438]], "relaxed_in": "r²SCAN+rVV10", "starting_structure": "a calculated one from the Alexandria database"}, "values": {"mean_charges_e": {"Cs": 0.8, "K": 0.83, "Tl": 0.62, "I": -0.79}, "charges_of_unlike_sites_e": {"I1": -0.82, "I2": -0.78, "I3": -0.76}, "mean_basin_volumes_Å3": {"Cs": 40.7, "K": 23.4, "Tl": 36.7, "I": 61.5}}, "ground_state": {"method": "r²SCAN+rVV10", "program": "our DFT code", "energy_above_hull_meV_per_atom": 30, "magnetic_order": "none"}, "run_times": {"this_property": ["Our DFT code, r²SCAN+rVV10 single point with Bader charges (12 atoms, 80 k-points): 26 s on 16 vCPUs (Intel Xeon)."]}}